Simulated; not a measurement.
{"formula": "Hf4CoSi", "space_group": "I422", "property": "Bader charges", "method": {"name": "r²SCAN, with Bader's analysis of the density", "program": "our DFT code", "known_error": "In our tests on over 100 crystals, our DFT code's and VASP's mean charges of an element differed by 0.01 e in the median, and by about 0.3 e at most, in perchlorates, where our DFT code's match a calculation with all the electrons."}, "notes": ["A Bader charge is not an oxidation state: in a salt it's usually smaller, and in an alloy it also counts how the atoms share the space.", "Our own script averages the atoms' charges, and gives any maximum of the density on a bond between two like atoms of a non-metal or metalloid to those atoms.", "Electrons between the atoms, as in an electride, count as an atom's unless the density has a maximum there.", "The values leave out spin–orbit coupling.", "The remaining notes are on the crystal's structure and ground state.", "r²SCAN puts the magnetic metals Cr, Fe and Co too low in energy beside many of their compounds, so one that has been made can seem unstable, most of all where that element is among its competing phases.", "r²SCAN can give a metal moments that are too large, or that the real one lacks, and can choose the wrong order."], "structure": {"cell": {"a": 6.414, "c": 5.334}, "sites": [["Hf", "8j", 0.1628, 0.6628, 0.25], ["Co", "2a", 0, 0, 0], ["Si", "2b", 0, 0, 0.5]], "relaxed_in": "r²SCAN", "starting_structure": "a calculated one from the Open Quantum Materials Database"}, "values": {"mean_charges_e": {"Hf": 0.84, "Co": -1.48, "Si": -1.89}, "mean_basin_volumes_Å3": {"Hf": 17.6, "Co": 18.1, "Si": 21.0}}, "ground_state": {"method": "r²SCAN", "program": "our DFT code", "energy_above_hull_meV_per_atom": 82, "magnetic_order": "antiferromagnetic"}, "run_times": {"this_property": ["Our DFT code, r²SCAN single point with Bader charges (24 atoms, 192 k-points, spin-polarised): 2.8 min on 16 vCPUs (Intel Xeon)."]}}